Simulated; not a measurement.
{"formula": "Ba2AuBi", "space_group": "Fm-3m", "property": "spin–orbit splittings at the band edges", "method": {"name": "r²SCAN with spin–orbit coupling", "program": "dft", "known_error": "In our tests on 11 semiconductors with no atom heavier than tellurium, r²SCAN's split-off energies were typically 5% under the measured ones (in Carrier and Wei, arXiv:cond-mat/0403409), while its gaps are usually too narrow, and its spin splittings have had only one test against measurement (Sakano et al., arXiv:1205.3005)."}, "notes": ["The bands, and so the gap, were made self-consistent with spin–orbit coupling, with no atom moved.", "The crystal has an inversion, which with time reversal keeps every level twofold, so no band's spins are split.", "Coordinates of k are in the reciprocal axes of the conventional cell.", "The remaining notes are on the crystal's structure and ground state.", "Without spin–orbit coupling, the gap in r²SCAN+rVV10 of a compound of Pb, Bi or Po can be far wider than the real one, as it is in PbTe and Bi₂Te₃.", "With spin–orbit coupling a gap in r²SCAN+rVV10 is usually too narrow, so it needn't be nearer the real one than the gap without."], "values": {"r²SCAN_gap_without_the_coupling_eV": 0.72, "r²SCAN_gap_with_the_coupling_eV": 0.53, "valence_top_at": "L", "conduction_bottom_at": "near k = (0.43, 0, 0)", "valence_spin_splitting_meV": 0, "valence_spin_splitting_coefficient_α_eV_Å": 0, "conduction_spin_splitting_meV": 0, "conduction_spin_splitting_coefficient_α_eV_Å": 0}, "structure": {"cell": {"a": 8.279}, "sites": [["Ba", "8c", 0.25, 0.25, 0.25], ["Au", "4a", 0, 0, 0], ["Bi", "4b", 0.5, 0.5, 0.5]], "relaxed_in": "r²SCAN+rVV10", "starting_structure": "a calculated one from the Materials Project"}, "ground_state": {"method": "r²SCAN+rVV10", "program": "dft", "energy_above_hull_meV_per_atom": 24, "magnetic_order": "none"}, "notes_on_the_results": {"notes": ["Without the coupling, the valence edge at L has three levels within 819 meV. With it, the second pair of levels there lies 528 meV lower than the first, and the third 1.69 eV lower. The closest fit to one threefold level has a split-off energy of 1.30 eV. That doesn't count as a value, since levels so far apart may be unrelated, and fit by chance.", "Without the coupling, the conduction edge isn't a threefold level that lies clear of the other bands, so it gets no split-off energy."]}, "run_times": {"this_property": ["r²SCAN single point, 2 runs (4 atoms): 2 s (4×4×4 k-mesh) and 5 s (7×7×7 k-mesh) on 4 vCPUs (Intel Xeon 6975P-C).", "r²SCAN single point with band energies, 3 runs (4 atoms, 6×6×6 k-mesh): from 4 s (bands at 49 k-points) to 4 s (bands at 7 k-points) on 4 vCPUs, summing to 12 s.", "r²SCAN+SOC single point with band energies (4 atoms, 5×5×5 k-mesh, with a search for the band edges over many further k-points): 8 s on 16 vCPUs (AMD EPYC).", "Together these used 3.4 vCPU-minutes."]}}